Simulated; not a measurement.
{"formula": "BaGeF6", "space_group": "R-3m", "property": "point defect", "of": {"defect": "interstitial F"}, "method": {"name": "r²SCAN supercell at one k-point, searched from several starting structures in PBEsol, relaxed in VASP, given its energies by single points in our DFT code, corrected for its size, and set against HSE06's band edges", "program": "VASP 6.6.1 for the supercells' structures, with our DFT code for their energies, our DFT code for the band edges and the permittivity, and pydefect 0.10.1 for the correction", "known_error": "This sort of defect wasn't checked systematically, but donors' levels deeper than 0.1 eV were 0.4 eV from measured ones on average, and anion vacancies' 0.6 eV; formation energies were 0.5 eV off for Schottky and Frenkel pairs, nearly all in halides, and a like calculation of neutral oxygen vacancies was 0.8 eV off. All those tests but the oxygen vacancies' had VASP's energies for the supercells, and not our DFT code's. The cells weren't relaxed again in our DFT code, which would usually change the energies only slightly. A capture's relaxation and emission peak are more sensitive to that."}, "notes": ["Charges from +1 to −1 were calculated, in a supercell of 64 atoms whose images lie 9.7 Å apart. There, at one mean-value k-point, away from Γ, VASP relaxed eleven defect structures with PBEsol, and then, with r²SCAN, the best at each charge that the defect held. A relaxation stops, often at its first step in the second functional, once it is predicted to gain under 4 meV more in the first or 8 meV in the second, and that gain is counted. One that runs out of steps may have up to 50 meV left. The size correction (after Kumagai and Oba) uses a static permittivity of 7.4 to 7.7 by axis.", "The remaining notes are on the crystal's structure and ground state.", "The gap of a halide in r²SCAN is typically 25 to 35% too narrow, by our tests."], "caution": "Some of these results are doubtful; see the notes after them.", "structure": {"cell": {"a": 7.341, "c": 7.107}, "sites": [["Ba", "3a", 0, 0, 0], ["Ge", "3b", 0, 0, 0.5], ["F", "18h", 0.1137, 0.8863, 0.6515]], "relaxed_in": "r²SCAN", "starting_structure": "a measured one from the Crystallography Open Database"}, "values": {"host_band_gap_eV": 8.56, "stable_charges": [1, 0, -1], "transition_levels": [{"charges": "+1/0", "above_valence_band_eV": 1.33, "below_conduction_band_eV": 7.24}, {"charges": "0/-1", "above_valence_band_eV": 3.38, "below_conduction_band_eV": 5.19}], "formation_energy_with_fermi_level_at_valence_band_top_eV": {"+1": 1.06, "0": 2.39, "-1": 5.77}, "formation_energy_with_fermi_level_in_mid_gap_eV": 1.49, "growth_for_these_energies": {"favours_the_defect": "most", "chemical_potentials_from_elements_at_0_K_eV": {"F": -1.09}, "in_equilibrium_with": ["F₂ gas at 1000 K and 1 bar"]}, "opposite_growth": {"chemical_potentials_from_elements_at_0_K_eV": {"F": -3.6}, "in_equilibrium_with": ["elemental Ge", "solid BaF₂ from the Materials Project"], "adds_to_formation_energy_eV": 2.51}, "unpaired_electrons": {"+1": 0, "0": 1, "-1": 0}, "capture_of_a_carrier": {"charge_before": 0, "captures": "electron", "zero_phonon_line_eV": 5.19, "relaxation_energy_eV": 2.75, "mean_phonon_energy_meV": null, "huang_rhys_factor": null, "classical_barrier_to_nonradiative_capture_eV": null, "emission_peak_if_radiative_eV": 2.44, "emission_width_at_300_K_eV": 0.99}}, "ground_state": {"method": "r²SCAN", "program": "our DFT code", "energy_above_hull_meV_per_atom": 0, "magnetic_order": "none"}, "notes_on_the_results": {"notes": ["Aligned by the mean electrostatic potential, HSE06's valence-band top lies 1.14 eV below r²SCAN's, and its conduction-band bottom 0.42 eV above r²SCAN's, whose gap is 7.00 eV with the supercell's settings. Unless it is said below, a deep level stays put while those edges move, so its depth changes by that edge's shift.", "The formation energies and levels are from single points in our DFT code with r²SCAN, at the same k-point, on the structures that VASP relaxed: the perfect cell's and the defect's at charges of +1, 0 and −1. The elements' energies are our DFT code's too, as the chemical potentials are. The structures, the spins, the orbitals that decide which states count and the relaxation that follows a capture are VASP's. So are r²SCAN's own gap and band edges above, and the energy by which the perfect crystal traps a carrier, which therefore compares only roughly with the energies here.", "At a charge of −1, it has 1 Ge at 1.93 Å, 2 F at 2.21 Å and 2 Ba at 2.68 to 2.76 Å, and 2 F atoms have moved 0.6 to 0.8 Å away from it. At a charge of 0, with one unpaired electron and 64% of the atoms' spin on one F, it has 2 F at 2.00 Å. At a charge of +1, it has 2 F at 1.67 to 1.72 Å.", "From its element at 0 K, whatever else that would form, it costs 1.09 eV less.", "At a charge of 0 the defect can capture an electron from the conduction-band bottom, which frees 5.19 eV. The atoms then move, and give 2.75 eV to phonons, so the emission peaks at 2.44 eV. Of that relaxation, 0.66 eV is the correction for the cell's size, mostly for the ions' polarisation beyond it. The motion and its forces are only those within the cell. By the forces that set off that motion, the phonons' mean energy is 44 meV, and so the Huang–Rhys factor is 62. That makes the band 0.82 eV wide at half its height in the cold, and 0.99 eV at 300 K. The two states' parabolas cross 0.54 eV up, which is the classical barrier to capture without light. Any error in HSE06's gap passes into these energies. The atoms' path between the two charges isn't known, so the phonons' energy, the Huang–Rhys factor and the barrier can't be trusted. The electron is taken from its band's edge, though by this method it first traps itself in this crystal, by 1.64 eV, which would lower the zero-phonon line by as much. In our tests in GaN, this method's emission peaks were 0.15 to 0.9 eV too low.", "F₂ is taken as no richer than at 1000 K and 1 bar, and all else is at 0 K. With the Fermi level less than 2.80 eV below the conduction-band bottom its energy is below zero, so it would form until it had pushed the Fermi level back.", "By this method, the last hole at a charge of +1 is bound hardly more deeply, if at all, than one that traps itself in the perfect crystal, which gains 1.33 eV with its self-interaction avoided. So it may belong or pass to the host, and that charge may not be stable. Each charge's spin was chosen at a k-point that splits degenerate levels, and in PBEsol unless another came close there, so a higher one may be the true one. Only its likeliest places were calculated, so a lower one may have been missed. Only the nearest neighbours are listed, so longer bonds may be left out. HSE06 often makes so wide a gap too narrow, by a few tenths of an eV or, in the widest, by over 2 eV, so levels may lie further from one edge or both than is given, and one just inside the true gap may be missed. The edges' error also passes into the formation energies of charged states, and of those with a shallow or localised carrier."]}, "run_times": {"this_property": ["Our DFT code, r²SCAN single point, 5 runs: from 8 s (8 atoms, 100 k-points) to 50 s (65 atoms, 1 k-point, spin-polarised) on 4 vCPUs, summing to 2.0 min.", "Our DFT code, HSE06 single point (8 atoms, 54 k-points): 12 s on 16 vCPUs (AMD EPYC).", "Our DFT code, r²SCAN single point with band energies (8 atoms, 160 k-points, bands at 4 k-points): 9 s on 4 vCPUs (AMD EPYC).", "Our DFT code, r²SCAN DFPT Γ-point phonons, permittivity and Born charges with their ground state (8 atoms, 100 k-points, further k-points of its own for the field's response): 12 s on 16 vCPUs (AMD EPYC).", "pydefect, finite-size charge corrections, 13 runs: 2 to 3 s each on 4 vCPUs (AMD EPYC), summing to 37 s.", "Its runs, timed or not, include those on the perfect crystal, and any on an element, but not those behind its hull of competing phases."]}}